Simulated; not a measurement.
{"formula": "TiOCl", "space_group": "Pmmn", "property": "vacancy", "of": {"defect": "Cl vacancy", "charge": 0}, "method": {"name": "r²SCAN+U+rVV10 (U = 1.4 eV on Ti) supercell, relaxed in a fixed cell", "program": "dft", "known_error": ""}, "notes": ["It is in an antiferromagnetic supercell of 72 atoms that repeats every 10.5 Å.", "With a U, the energy of elemental Cl has a shift that is fitted to measured formation enthalpies.", "In the compound the chemical potential of Cl is at most its element's, and wherever it is lower, the vacancy costs less by as much.", "Only the neutral defect was calculated, though in a crystal with a gap a charged one may cost less.", "The remaining notes are on the crystal's structure and ground state.", "r²SCAN+U+rVV10 can choose the wrong magnetic order, or give one to a crystal that really has none.", "A U can give moments to a compound with one d electron that really has none, as it does the metal SrVO₃, and VO₂, whose ions really pair."], "caution": "Some of these results are doubtful; see the notes after them.", "structure": {"origin_choice": 2, "cell": {"a": 3.414, "b": 3.774, "c": 7.973}, "sites": [["Ti", "2a", 0.25, 0.25, 0.1204], ["O", "2b", 0.25, 0.75, 0.0549], ["Cl", "2b", 0.25, 0.75, 0.6654]], "relaxed_in": "r²SCAN+U+rVV10 (U = 1.4 eV on Ti)", "starting_structure": "a measured one from the Crystallography Open Database"}, "values": {"formation_energy_with_its_atom_put_in_its_element_eV": 4.25, "element_as": "Cl₂'s fitted energy", "change_of_net_moment_muB": 1.0}, "ground_state": {"method": "r²SCAN+U+rVV10", "program": "dft", "energy_above_hull_meV_per_atom": 0, "magnetic_order": "antiferromagnetic"}, "notes_on_the_results": {"notes": ["Those differ slightly, which adds to the error of any difference between the runs, and can by itself fail a check.", "Relaxing moves the nearest atoms: 2 Ti by 0.20 Å outwards.", "The crystal's gap in r²SCAN+U+rVV10 is 1.39 eV, and the vacancy leaves 1.0 electrons in it, about 0.4 eV above the valence band, and 1.0 electrons in it, about 0.9 eV above the valence band.", "Taken as a simple anion's, the vacancy frees one electron. A U can hold it on single atoms, so relaxations were started with it on chosen atoms, and with none chosen. In the lowest, it goes mainly to 1 Ti at 2.4 Å from the empty site. The moment within that atom's sphere is 1.0 μB, against 0.7 in the crystal. Of the three starts, two ended in that state. The start on 1 Ti at 4.1 Å ended with it on 1 Ti at 2.4 Å, 0.08 eV higher, and with a net moment of 5.0 μB in the cell against the lowest's 1.0. Other placements may be lower.", "A learned potential (PET-OMat) gave DFT its first guess. It also pushed the atoms around this vacancy to look for other minima, and the lowest that it reached in that way led DFT to the same energy as another starting structure."]}, "run_times": {"this_property": ["The learned potential PET-OMat, relaxations of a supercell with a vacancy (71 atoms, 1 defect position): 59 s on 16 vCPUs (AMD EPYC).", "r²SCAN+U+rVV10 relaxation in a fixed cell, 6 runs (6 k-points, spin-polarised): from 76 s (72 atoms, 5 steps) to 8.3 min (71 atoms, 8 steps) on 16 vCPUs (Intel Xeon), summing to 26 min.", "r²SCAN+U+rVV10 single point (12 atoms, 36 k-points, spin-polarised): 21 s on 4 vCPUs (Intel Xeon).", "r²SCAN+U+rVV10 single point, 3 runs (spin-polarised): from 14 s (12 atoms, 96 k-points) to 78 s (71 atoms, 16 k-points) on 16 vCPUs, summing to 2.1 min.", "r²SCAN+U+rVV10 relaxation in a fixed cell (71 atoms, 6 k-points, spin-polarised, 13 steps): 18 min on 16 vCPUs (AMD EPYC).", "Together these used 13 vCPU-hours.", "Its runs, timed or not, include those on the perfect crystal, but not any shared ones behind its element's energy."]}}